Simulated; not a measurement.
{"formula": "SrTi2O5", "space_group": "C2", "property": "spin–orbit splittings at the band edges", "method": {"name": "r²SCAN with spin–orbit coupling", "program": "dft", "known_error": "In our tests on 11 semiconductors with no atom heavier than tellurium, r²SCAN's split-off energies were typically 5% under the measured ones (in Carrier and Wei, arXiv:cond-mat/0403409), while its gaps are usually too narrow, and its spin splittings have had only one test against measurement (Sakano et al., arXiv:1205.3005)."}, "notes": ["The bands, and so the gap, were made self-consistent with spin–orbit coupling, with no atom moved.", "Coordinates of k are in the reciprocal axes of the conventional cell.", "The remaining notes are on the crystal's structure and ground state.", "The gap in r²SCAN is typically 20 to 30% too narrow, by our tests."], "values": {"r²SCAN_gap_without_the_coupling_eV": 2.45, "r²SCAN_gap_with_the_coupling_eV": 2.45, "valence_top_at": "near k = (0.44, 0.5, −0.5)", "conduction_bottom_at": "zone-boundary point k = (1, 0, −0.5)", "valence_spin_splitting_meV": 0, "valence_spin_splitting_coefficient_α_eV_Å": "under 0.05", "conduction_spin_splitting_meV": 0, "conduction_spin_splitting_coefficient_α_eV_Å": "under 0.05"}, "structure": {"cell": {"a": 16.694, "b": 3.867, "c": 9.292, "beta": 102.14}, "sites": [["Sr", "2a", 0, 0, 0], ["Sr", "4c", 0.1409, 0.0014, 0.5013], ["Ti", "4c", 0.0384, 0.5237, 0.7088], ["Ti", "4c", 0.162, 0.4955, 0.1957], ["Ti", "4c", 0.2068, 0.4926, 0.8715], ["O", "2b", 0, 0.4898, 0.5], ["O", "4c", 0.0356, 0.9899, 0.7093], ["O", "4c", 0.0512, 0.4913, 0.1911], ["O", "4c", 0.1095, 0.4956, 0.929], ["O", "4c", 0.154, 0.4966, 0.6804], ["O", "4c", 0.1725, 0.9949, 0.1638], ["O", "4c", 0.202, 0.498, 0.3851], ["O", "4c", 0.2356, 0.9942, 0.8964]], "relaxed_in": "r²SCAN", "starting_structure": "a guess, made by putting other elements into another crystal's structure, and relaxing or resizing it with learned potentials"}, "ground_state": {"method": "r²SCAN", "program": "dft", "energy_above_hull_meV_per_atom": 11, "magnetic_order": "none"}, "notes_on_the_results": {"notes": ["Without the coupling, neither edge is a threefold level that lies clear of the other bands, so no split-off energy is given.", "Spins at the valence edge: the band's two branches lie within 1 meV of each other. Near the zone-boundary point k = (0.5, 0.5, −0.5) they have no splitting that is linear in k, or one with a coefficient under 0.05 eV Å.", "Spins at the conduction edge: the band's two branches lie within 1 meV of each other. Near the zone-boundary point k = (1, 0, −0.5) they have no splitting that is linear in k, or one with a coefficient under 0.05 eV Å."]}, "run_times": {"this_property": ["r²SCAN+SOC single point with band energies (24 atoms, 36 k-points, with a search for the band edges): 11 min on 16 vCPUs (AMD EPYC)."]}}